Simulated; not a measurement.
{"formula": "BiTeI", "space_group": "P3m1", "property": "an insulator's gap by self-consistent GW, with excitons in the screening", "method": {"name": "QSGW with the vertex, starting from the crystal as relaxed in r²SCAN+rVV10", "program": "VASP 6.6.1; our DFT code", "as_run": ["QSGW with the vertex, by VASP on top of our DFT code's G₀W₀, on the structure that r²SCAN+rVV10 relaxed in our DFT code, without spin–orbit coupling or phonons. Starting from HSE06, the levels and orbitals are iterated in both G and the screening, first plainly and then with the attraction between electrons and holes in the screening."], "by_quantity": ["band gap, least direct gap: QSGW with the vertex"], "in_general": "Quasiparticle self-consistent GW, with a vertex that adds the attraction between electrons and holes to its screening, and so removes most of plain QSGW's excess. A like method missed measured gaps by 0.3 eV on average over 101 crystals (Großmann and colleagues, 2025). Spin–orbit coupling and phonons, which both narrow gaps, are left out. Our DFT code calculates the first step and VASP the further cycles. Our own scripts extrapolate the first step in plane waves and k-points, add the cycles' change, corrected for their coarse mesh, and interpolate onto denser bands.", "caveats": ["The vertex's step is from 32 k-points, with 9 filled bands and 34 empty ones. The numerical error is about ±0.10 eV, its largest part from the vertex's bands and cycles.", "It is sometimes given in P3, a subgroup of this structure's P3m1."]}, "notes": ["QSGW with the vertex, by VASP on top of our DFT code's G₀W₀, on the structure that r²SCAN+rVV10 relaxed in our DFT code, without spin–orbit coupling or phonons. Starting from HSE06, the levels and orbitals are iterated in both G and the screening, first plainly and then with the attraction between electrons and holes in the screening.", "The attraction between electrons and holes makes the electrons screen more strongly, and that is what narrows the gap.", "Spin–orbit coupling on Bi, I and Te can narrow the gap by tenths of an eV or more where their p or d states form a band edge, above all a degenerate one."], "structure": {"cell": {"a": 4.357, "c": 7.012}, "sites": [["Bi", "1a", 0, 0, 0], ["Te", "1b", "1/3", "2/3", 0.2426], ["I", "1c", "2/3", "1/3", 0.7005]], "relaxed_in": "r²SCAN+rVV10", "starting_structure": "a calculated one from the Materials Project"}, "values": {"band_gap_by_QSGW_with_the_vertex_in_eV": 1.87, "least_direct_gap_by_QSGW_with_the_vertex_in_eV": 1.91}, "notes_on_the_results": {"notes": ["Band gap by QSGW with the vertex: 1.87 eV, indirect, from a point near k = (0.04, 0.02, 0.48) to A. At their nearest, the two edges' k-points lie 0.10 Å⁻¹ apart. The least direct gap is 1.91 eV, at A. Here k is in the reciprocal axes of the conventional cell.", "Between the two edge states HSE06 gives a gap of 1.70 eV, one step of GW from it gives 1.93, QSGW gives 2.02 and QSGW with the vertex gives 1.87."], "on_the_method": {"uncertainty_of_the_calculation": {"band gap": "0.1 eV"}}}, "run_times": {"this_calculation": ["Our DFT code, G₀W₀@HSE06 quasiparticle energies with their ground state (3 atoms, 72 k-points, 286 bands, 100 eV screening cutoff): 11 min on 4 vCPUs (Intel Xeon).", "Our DFT code, G₀W₀@HSE06 quasiparticle energies with their ground state (3 atoms, 144 k-points, 286 bands, 100 eV screening cutoff): 16 min on 16 vCPUs (Intel Xeon).", "Our DFT code, G₀W₀@r²SCAN quasiparticle energies with their ground state, 4 runs (3 atoms, 2×2×2 k-mesh): from 27 s (286 bands, 100 eV screening cutoff) to 8.0 min (1,126 bands, 260 eV screening cutoff) on 4 vCPUs (Intel Xeon), summing to 11 min.", "Our DFT code, r²SCAN+rVV10 single point with band energies, 2 runs (3 atoms, 108 k-points): 8 s (bands at 4 k-points) and 18 s (bands at 26 k-points) on 4 vCPUs (Intel Xeon)."]}}